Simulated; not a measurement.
{"property": "core-level binding energies and their shifts (XPS)", "molecule": "MeCHO", "molecule_name": "acetaldehyde", "structure_from": "One conformer of a single free molecule, which r²SCAN+rVV10 in our DFT code relaxed from the learned potential OrbMol's. Some such vapours are largely dimers, and some of these compounds may never have been made.", "series": ["Core levels of aldehydes and ketones, as free molecules, changing the groups on the carbonyl"], "definition": "A binding energy is the energy that takes one electron out of that atom's core shell, with the other electrons relaxed and the nuclei held, as in the main line of an X-ray photoelectron spectrum (XPS). It counts from the vacuum level. A shift is this line less the other, so that a positive one is a higher binding energy. Its initial-state part is the change in the depth of the shell's Kohn–Sham level without a hole, and its final-state part is the rest, which is negative where the hole is better screened. Satellites, multiplets and vibrations are left out.", "method": "Plane-wave PAW DFT in VASP 6.6.1, in r²SCAN, HSE06, RPBE and PBEsol, all on that one structure, with a cutoff of 450 eV, real-space projectors, Gaussian smearing of 0.05 eV and a cube 14 Å wide, with the Coulomb kernel cut off. The PAW files are C, O and H. Each energy is the difference of two self-consistent total energies, with and without the hole (ΔSCF). The hole is spherical and has no spin, and the rest of the core is frozen. The runs have no spin. The electron leaves the molecule. With a hole the bands' fillings are held, with few or no empty bands, so VASP's warnings of too few bands and of their order are expected. The energy is minimised until a step gains under 3 meV, or for at most 40 steps (twice, if those still gain over 30), in PBEsol from the ground state's orbitals, and then in each other functional from the last one's. That aims at the state which grows out of the ground state, though where the hole pulls an empty level down, electrons can drift into it. Charges are Bader's, from critic2, and count the hole's own. They're only a rough guide to a shift, since a hole makes its atom's basin swell, and the border between two atoms of one element moves easily.", "scale": "The calculation gives only differences, so each functional is made to match one measured line of each element, which no shift depends on: C 1s at 290.84 eV in CH4 gas (as given by Wang and Chong, 2025); O 1s at 539.9 eV in H2O gas (as given by Ozaki et al., 2016).", "known_errors": "Our lab check was on free molecules. r²SCAN missed 90 measured shifts between two gases or two atoms of one by 0.14 eV on average, or 7% of their mean size (HSE06 by 0.16 eV, RPBE by 0.21 eV and PBEsol by 0.17 eV), and by 0.8 at most, and had the right sign in 86 of the 86 of 0.2 eV or more. That met our own marks. On the molecules by which we chose the PAW files, r²SCAN's shifts differed on average from those of all-electron PySCF, whose whole core relaxes, by 0.05 eV for C (1%; 10 molecules; 0.03 eV in the final-state part alone) and 0.03 eV for O (2%; 8 molecules; 0.05 eV in the final-state part alone). A line also depends on its structure: bonds 0.02 Å shorter moved one molecule's Hf 4f by 0.22 eV.", "second_code": "PySCF repeated the shifts on the same structures, also with a spherical hole that has no spin, but always in the line's own shell, and with the whole core relaxed. Its r²SCAN has all electrons, scalar relativity (X2C), and Dyall's triple-zeta basis, with its core functions on the hole's atom. That missed 84 of our check's measured shifts by 0.14 eV on average, or 7%, where VASP's r²SCAN missed them by 0.13. Its CCSD(T) correlates the valence of a Hartree–Fock state, in which our own script holds the hole as a fixed potential. It has no relativity, and def2-TZVP, which is uncontracted on the hole's atom. That missed 59 of our check's measured shifts by 0.07 eV on average, or 3%, where VASP's r²SCAN missed them by 0.10.", "lines": [{"line": "C 1s", "atom": "C1", "which_is": "C bonded to 3 H and C", "atoms_like_it_with_itself": 1, "bond_lengths_ang": {"H": [1.09, 1.09, 1.09], "C": [1.5]}, "binding_energy_eV": {"r²SCAN": 291.47, "HSE06": 291.5, "RPBE": 291.42, "PBEsol": 291.48}, "shifts": [{"from": "free CH4's C bonded to 4 H", "eV": {"r²SCAN": 0.63, "HSE06": 0.66, "RPBE": 0.58, "PBEsol": 0.64}, "initial-state_part_in_r²SCAN_eV": 0.97, "final-state_part_in_r²SCAN_eV": -0.34}], "that_shift_in_PySCF": {"eV": {"r²SCAN": 0.62, "CCSD(T)": 0.58}}, "in_r²SCAN": {"bader_charge_without_and_with_the_hole_e": [0.01, -1.1]}}, {"line": "C 1s", "atom": "C2", "which_is": "C bonded to H, O and C", "atoms_like_it_with_itself": 1, "bond_lengths_ang": {"H": [1.11], "O": [1.2], "C": [1.5]}, "binding_energy_eV": {"r²SCAN": 294.06, "HSE06": 294.16, "RPBE": 293.87, "PBEsol": 294.02}, "shifts": [{"from": "free CH4's C bonded to 4 H", "eV": {"r²SCAN": 3.22, "HSE06": 3.32, "RPBE": 3.03, "PBEsol": 3.18}, "initial-state_part_in_r²SCAN_eV": 3.24, "final-state_part_in_r²SCAN_eV": -0.02}], "that_shift_in_PySCF": {"eV": {"r²SCAN": 3.19, "CCSD(T)": 3.23}}, "in_r²SCAN": {"bader_charge_without_and_with_the_hole_e": [1.03, 0.03]}}, {"line": "O 1s", "atom": "O3", "which_is": "O bonded to C", "atoms_like_it_with_itself": 1, "bond_lengths_ang": {"C": [1.2]}, "binding_energy_eV": {"r²SCAN": 538.45, "HSE06": 538.46, "RPBE": 538.43, "PBEsol": 538.56}, "shifts": [{"from": "free H2O's O bonded to 2 H", "eV": {"r²SCAN": -1.45, "HSE06": -1.44, "RPBE": -1.47, "PBEsol": -1.34}, "initial-state_part_in_r²SCAN_eV": -0.06, "final-state_part_in_r²SCAN_eV": -1.39}], "that_shift_in_PySCF": {"eV": {"r²SCAN": -1.45, "CCSD(T)": -1.22}}, "in_r²SCAN": {"bader_charge_without_and_with_the_hole_e": [-1.14, -0.62]}}], "agreement_of_the_functionals": {"shifts_whose_sign_they_agree_on": 3, "shifts_whose_sign_they_disagree_on": 0, "their_mean_span": "0.17 eV, or 10% of the shifts' mean size"}, "structure": {"about": "In Å. The atoms with lines are numbered.", "atoms": ["C1 0.00 0.00 0.00", "C2 1.48 0.15 -0.18", "O3 2.31 -0.48 0.41", "H -0.23 -0.76 0.74", "H -0.46 -0.26 -0.96", "H -0.43 0.96 0.30", "H 1.78 0.92 -0.93"]}, "run_times": ["a molecule's ground state and core hole in PySCF, in r²SCAN, 3 runs (7 atoms): 32 to 61 s each on 16 vCPUs (AMD EPYC, Intel Xeon).", "a molecule's ground state and core hole in PySCF, in CCSD(T), 3 runs (7 atoms): 31 to 47 s each on 16 vCPUs (AMD EPYC, Intel Xeon)."]}